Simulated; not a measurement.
{"formula": "BaPtZn2P", "space_group": "I4mm", "property": "Bader charges", "method": {"name": "r²SCAN, with Bader's analysis of the density", "program": "our DFT code", "known_error": "In our tests on over 100 crystals, our DFT code's and VASP's mean charges of an element differed by 0.01 e in the median, and by about 0.3 e at most, in perchlorates, where our DFT code's match a calculation with all the electrons."}, "notes": ["A Bader charge is not an oxidation state: in a salt it's usually smaller, and in an alloy it also counts how the atoms share the space.", "Our own script averages the atoms' charges, and gives any maximum of the density on a bond between two like atoms of a non-metal or metalloid to those atoms.", "Electrons between the atoms, as in an electride, count as an atom's unless the density has a maximum there.", "The values leave out spin–orbit coupling."], "values": {"mean_charges_e": {"Ba": 1.3, "Pt": -1.11, "Zn": 0.41, "P": -1.01}, "mean_basin_volumes_Å3": {"Ba": 23.7, "Pt": 25.3, "Zn": 14.9, "P": 23.1}}, "structure": {"cell": {"a": 4.332, "c": 10.855}, "sites": [["Ba", "2a", 0, 0, 0], ["Pt", "2a", 0, 0, 0.3747], ["Zn", "4b", 0, 0.5, 0.2449], ["P", "2a", 0, 0, 0.601]], "relaxed_in": "r²SCAN", "starting_structure": "a calculated one from the Open Quantum Materials Database"}, "ground_state": {"method": "r²SCAN", "program": "our DFT code", "energy_above_hull_meV_per_atom": 100, "magnetic_order": "none"}, "run_times": {"this_property": ["Our DFT code, r²SCAN single point with Bader charges (5 atoms, 864 k-points): 22 s on 4 vCPUs (Intel Xeon)."]}}